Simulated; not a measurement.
{"formula": "Hg2(AsO4)F", "space_group": "C2/c", "property": "point defect", "of": {"defect": "Gd on Hg's site", "site": ["Hg", "8f", 0.0527, 0.2473, 0.4868]}, "method": {"name": "HSE06 supercell at one k-point, with the atoms held where r²SCAN left them after a search in PBEsol, and corrected for its size, with the 4f electrons of Gd held in the core, as many as Gd³⁺ has", "program": "VASP 6.6.1, with our DFT code for the band gap and the permittivities, and pydefect 0.10.1 for the correction", "known_error": "This sort of defect wasn't checked systematically, but donors' levels deeper than 0.1 eV were 0.3 eV from measured ones on average, and anion vacancies' 0.5 eV; any level at which the 4f shell of Gd gains or loses an electron is missing, and so is any charge that needs one."}, "notes": ["Charges from +1 to −1 were calculated, in a supercell of 96 atoms whose images lie 11.8 Å apart. There, at one mean-value k-point, away from Γ, VASP relaxed twelve defect structures with PBEsol, and then, with r²SCAN, the best at each charge that the defect held. A relaxation stops, often at its first step in the second functional, once it is predicted to gain under 4 meV more in the first or 8 meV in the second, and that gain is counted. One that runs out of steps may have up to 50 meV left. The size correction (after Kumagai and Oba) uses a static permittivity of 10.7 to 15.9 by axis. Of two sites it is on the one that is lowest at a charge of +1, by 0.08 eV in PBEsol. Its other charges were started only there, and on another site its levels may differ.", "Only the nearest neighbours are listed, so longer bonds may be left out.", "A shallow level's depth isn't the hybrid's own, since the model takes its mass and permittivity from the study in r²SCAN.", "The remaining notes are on the crystal's structure and ground state.", "The gap in r²SCAN is typically 20 to 30% too narrow, by our tests."], "caution": "Some of these results are doubtful; see the notes after them.", "structure": {"cell": {"a": 14.915, "b": 6.748, "c": 11.815, "beta": 124.04}, "sites": [["Hg", "8f", 0.0527, 0.2473, 0.4868], ["Hg", "8f", 0.1518, 0.3871, 0.8414], ["As", "8f", 0.1777, 0.1076, 0.3053], ["O", "8f", 0.0852, 0.0593, 0.1381], ["O", "8f", 0.1358, 0.2995, 0.3575], ["O", "8f", 0.1878, 0.0847, 0.904], ["O", "8f", 0.2034, 0.3414, 0.6752], ["F", "8f", 0.0124, 0.4147, 0.8913]], "relaxed_in": "r²SCAN", "starting_structure": "a guess, made by putting other elements into another crystal's structure, and relaxing or resizing it with learned potentials"}, "values": {"host_band_gap_eV": 2.21, "stable_charges": [1, 0], "transition_levels": [{"charges": "+1/0", "above_valence_band_eV": 2.18, "below_conduction_band_eV": 0.03, "kind": "shallow donor"}]}, "ground_state": {"method": "r²SCAN", "program": "our DFT code", "energy_above_hull_meV_per_atom": 0, "magnetic_order": "none"}, "notes_on_the_results": {"notes": ["VASP then ran HSE06 on two of the defect's structures and on the perfect cell, with the atoms held. Those are the states that were stable in r²SCAN or might become so, and the hybrid hasn't tested any other charge. The valence-band top is the perfect cell's highest level, moved by r²SCAN's step from its k-point to the true top, and the gap of 2.2 eV is HSE06's by our DFT code. These values leave out spin–orbit coupling, which narrows the ground state's gap by 0.05 eV.", "As the Fermi level rises through the gap, the defect's charge goes from +1 to 0. (+1/0) is shallow: no deeper state of its electron was found, and a hydrogen-like model with a calculated band mass of 0.33 free-electron masses binds it by roughly 0.03 eV. No negative state was found to be stable in the gap.", "Counting from the valence-band top, the study from r²SCAN's energies, in the same gap, has (+1/0) shallow, about 0.03 eV from the conduction-band bottom by a hydrogen-like model.", "At a charge of +1, it has 2 F at 2.17 to 2.21 Å and 4 O at 2.28 to 2.44 Å, where Hg had 4 O at 2.15 to 2.60 Å and 2 F at 2.42 to 2.46 Å.", "In HSE06 some of the charge is in a band at a charge of 0, so that state is left out.", "The 4f electrons of Gd are held in the core, so any band edge, level or trapping that they would bring is left out. At a charge of −1 the extra electrons spread widely from each of the search's usual starting structures that settled in PBEsol, whose conduction band lies too low. So four distorted starting structures were relaxed again at a k-point where that band lies 0.75 eV higher. None gave a settled structure with those electrons localised in the gap. A DX centre isn't ruled out.", "These further numbers aren't settled. A state at a charge of 0 isn't counted, since some of the charge is in a band. If it is counted, then by HSE06's own states, at +1 and 0, (+1/0) lies 0.28 eV inside the conduction band. The energy of so spread an electron depends on the cell. At its one k-point, the perfect crystal's lowest empty level lies 0.41 eV above the conduction-band bottom, and the electron gains up to 0.09 eV by exchange with itself."]}, "run_times": {"this_property": ["Our DFT code, r²SCAN single point (32 atoms, 24 k-points): 27 s on 4 vCPUs (Intel Xeon).", "Our DFT code, r²SCAN single point (32 atoms, 72 k-points): 18 s on 16 vCPUs (Intel Xeon).", "Our DFT code, HSE06 single point with band energies (32 atoms, 45 k-points, bands at 1 k-point): 8.7 min on 32 vCPUs (Intel Xeon).", "Our DFT code, r²SCAN single point with band energies (32 atoms, 45 k-points, bands at 4 k-points): 13 s on 16 vCPUs (AMD EPYC).", "Our DFT code, r²SCAN DFPT Γ-point phonons, permittivity and Born charges with their ground state (32 atoms, 60 k-points, further k-points of its own for the field's response): 14 min on 16 vCPUs (Intel Xeon).", "pydefect, finite-size charge corrections, 11 runs: 2 to 4 s each on 4 vCPUs, summing to 26 s.", "Its runs, timed or not, include those on the perfect crystal, and the semilocal search for the defect's structures."]}}